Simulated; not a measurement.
{"step": "BHOC(CH3)(CHC(CH3)(O))* → acac* + BH*", "abbreviations": {"acac": "acetylacetonate, C5H7O2"}, "face": "Ir(100)", "about": "Part of a network of reactions for the thermal atomic layer deposition of Ir on itself. The slab was cut from the crystal at rev-vdW-DF2's lattice (a = 3.859 Å), and is 7.7 Å thick, with its lowest 60% of atoms held. In rev-vdW-DF2 its surface energy is 22% above that of the lowest face that was tried, (111). In rev-vdW-DF2's tests of this slab with Cl, CO and an adatom, a finer k-mesh than the energies' moved an energy of adsorption by up to 0.009 eV (0.5%), a wider cell (where the site was the same) by 0.02 eV (0.9%), and more held layers by 0.06 eV (3.3%), where the percentages are of those energies' mean size. This face is as it was cut. A real clean Ir(100) takes on a denser, nearly hexagonal top layer, which many adsorbates undo, and which wasn't calculated.", "method": "Plane-wave PAW DFT in our DFT code. rev-vdW-DF2 made the structures and vibrations, from starts that learned potentials proposed, and r²SCAN+rVV10, optB88-vdW and RPBE are single points on those structures. optB88-vdW is close kin to rev-vdW-DF2, so their agreement shows little, and RPBE has no dispersion, so it binds large fragments too weakly. A star marks what is adsorbed. Each fragment is alone in its cell on a clean face, where a film that grows is crowded and rough. Energies are electronic, with no zero-point energy unless they say so. The slab is Ir80, with its lowest 48 atoms held, in a cell of 1.19 nm² by 25 Å, with a dipole correction. Its k-mesh is 2×2 shifted for structures and 3×3 shifted for energies, which are extrapolated from a Gaussian smearing of 0.2 eV. Each energy had a search for lower electronic states. rev-vdW-DF2's also tested for a magnet, and the other methods have spin only where it found one. Wavenumbers are with the slab held still, so by the reduced mass the stretch of a bond to one of its atoms is too low, by up to about half where that atom is much the lighter. Reactants and products are each at their lowest found, and apart, from runs that aren't among those timed here. Atoms count as bonded within 1.22 times the sum of their covalent radii plus 0.1 Å, and hollows of different stacking aren't told apart.", "search": "The learned potential PET-MAD began 18 scans and 40 guesses with the bonds half made, and refined the lowest, which it also tried at 24 other places. Another learned potential climbed from 32 copies of the lowest tops. DFT tried 3 of the lowest paths, and a lower one may exist. Moves between sites and conformers are taken to be faster than the step. One calculator jumped between all these structures, which is the likely cause of any warning on its trajectory's energy.", "known_errors": ["Against 15 barriers of small molecules on Ru, Rh, Ir and NiAl, derived from measurements (three are those of functionals that match molecular beams, one of them RPBE), the mean absolute error was 0.41 eV (46% of the mean size) in rev-vdW-DF2, 0.50 (55%) in r²SCAN+rVV10, 0.35 (39%) in optB88-vdW and 0.16 (18%) in RPBE. On average rev-vdW-DF2 put the 7 from the gas 0.56 eV (77%) too low, the 5 splittings on the surface 0.29 eV (31%) too low and the 3 recombinations 0.28 eV (22%) too high. In rev-vdW-DF2, 29 differences between them of over 0.2 eV (0.87 on average) were 58% off, and 86% had the right sign. So rev-vdW-DF2 missed our pass mark (0.2 eV and 25%, with differences under 50% off and 85% right in sign). RPBE met it. Trends between faces are barely tested. No measured case had a halogen, a precursor or a large ligand, or was on Mo or a silicide.", "A random 162 steps were searched again on PET-MAD alone, about three times as hard and from another seed. In rev-vdW-DF2 its top was over 0.1 eV lower (about 14% of a typical barrier) in 24, and that much higher in 11. Only 10 of the lower ones were converged saddles that lead to the products, and those were at most 0.5 eV lower.", "As a test of the program alone, VASP made r²SCAN+rVV10 single points on the same structures for 1099 steps of smaller fragments without spin. Its barriers differed from our DFT code's by a mean 0.004 eV (0.6% of their mean size), and by at most 0.03."], "outcome": "The top is a saddle that was converged on DFT's forces, with a negative curvature along its mode. DFT relaxations from its two sides gave the structures before and after it. Those could stop at 0.05 eV/Å, so either may be a shelf and no true minimum.", "top_above_the_reactants_eV": {"rev-vdW-DF2": 0.69, "r²SCAN+rVV10": 0.7, "optB88-vdW": 0.76, "RPBE": 0.64, "range": "0.12 eV, 17% of their mean size (0.07 eV without RPBE)"}, "reaction_energy_eV": {"rev-vdW-DF2": -0.39, "r²SCAN+rVV10": -0.48, "optB88-vdW": -0.26, "RPBE": -0.54, "range": "0.28 eV, 67% of their mean size (0.22 eV without RPBE)", "signs": "agree"}, "rates": {"about": "By transition-state theory, at kT/h over the highest in free energy of the top and the two sides, with no tunnelling, diffusion or count of equivalent paths. Where two fragments meet, a constant is per site, and is to be multiplied by both coverages. The adsorbate's atoms vibrate harmonically on a rigid slab, with imaginary modes and those under 50 cm⁻¹ raised to that, which understates the entropy of what is loosely bound.", "°C": [200, 300, 400], "forward": {"rev-vdW-DF2_zero_point_change_to_the_top_eV": -0.06, "rev-vdW-DF2_prefactor_over_the_top_at_300_°C_per_s": "4.0e+12", "log10_rate_constant_per_s": {"rev-vdW-DF2": [5.8, 7.1, 7.9], "r²SCAN+rVV10": [5.8, 7.0, 7.9], "optB88-vdW": [5.1, 6.5, 7.4], "RPBE": [6.4, 7.5, 8.3], "range": [1.3, 1.0, 0.9], "range_without_RPBE": [0.7, 0.6, 0.5]}}, "backward": {"rev-vdW-DF2_zero_point_change_to_the_top_eV": 0.01, "rev-vdW-DF2_prefactor_over_the_top_at_300_°C_per_s": "4.6e+12", "log10_rate_constant_per_s": {"rev-vdW-DF2": [1.0, 3.1, 4.5], "r²SCAN+rVV10": [0.0, 2.2, 3.7], "optB88-vdW": [1.7, 3.6, 4.9], "RPBE": [0.0, 2.2, 3.7], "range": [1.7, 1.4, 1.2], "range_without_RPBE": [1.7, 1.4, 1.2]}}}, "in_rev-vdW-DF2": {"apart": {"BHOC(CH3)(CHC(CH3)(O))*": "B to 1 Ir; C to 1 Ir (×3); O to 2 Ir", "BH*": "B to 4 Ir", "acac*": "C to 1 Ir (×2); O to 1 Ir (×2); C to 2 Ir"}, "along_the_path": {"before": {"eV_against_the_top_on_the_structures_mesh": -0.39, "parting_B1–O3_Å": 1.45, "bonded": "B to 2 Ir; O to 1 Ir (×2); C to 1 Ir (×2); C to 2 Ir"}, "top": {"eV_against_the_top_on_the_structures_mesh": 0.0, "parting_B1–O3_Å": 1.94, "bonded": "B to 2 Ir; O to 1 Ir (×2); C to 1 Ir (×2); C to 2 Ir"}, "after": {"eV_against_the_top_on_the_structures_mesh": -0.87, "parting_B1–O3_Å": 2.75, "bonded": "B to 4 Ir; O to 1 Ir (×2); C to 1 Ir (×2); C to 2 Ir"}}, "at_the_top": {"bonds_to_the_slab_Å": {"B1–Ir(s)": [2.05, 2.15], "O3–Ir(s)": [2.08], "C4–Ir(s)": [2.13], "C9–Ir(s)": [2.35, 2.41], "C11–Ir(s)": [2.17], "O16–Ir(s)": [2.0]}, "own_bonds_Å": {"B1–H2": 1.2, "O3–C4": 1.38, "C4–C5": 1.51, "C4–C9": 1.48, "C9–C11": 1.48, "C11–C12": 1.51, "C11–O16": 1.35}, "bader_charge_e": -0.35, "bader_charges_e": {"B1": 1.0, "O3": -0.97, "C4": 0.47, "C5": 0.03, "C9": -0.14, "C11": 0.53, "C12": 0.03, "O16": -0.95}, "work_function_eV": {"clean": 5.81, "with_it": 5.06}, "d_band_centre_of_the_bonded_atoms_when_clean_eV": -2.02, "largest_move_of_a_slab_atom_Å": 0.14, "wavenumbers_cm-1": "324i 97 132 150 166 198 228 234 244 284 305 334 344 375 435 467 553 576 589 607 631 762 809 845 900 932 974 992 1004 1071 1137 1162 1192 1329 1342 1345 1407 1410 1417 1418 2590 2913 2917 2974 2983 3031 3032 3066", "structure_Å": "B1 0.00 0.00 1.57; H2 -0.03 0.62 2.59; O3 1.42 -1.22 2.08; C4 1.46 -2.60 2.08; C5 0.47 -3.20 3.04; H6 -0.55 -2.88 2.77; H7 0.68 -2.83 4.06; H8 0.51 -4.30 3.03; C9 2.80 -3.23 2.00; H10 2.82 -4.23 2.43; C11 4.11 -2.54 2.08; C12 5.11 -3.10 3.07; H13 4.87 -2.72 4.07; H14 5.10 -4.20 3.08; H15 6.12 -2.76 2.80; O16 4.17 -1.19 1.99; Ir(s) 1.48 -0.54 0.11; Ir(s) -1.24 -0.61 0.05; Ir(s) 1.44 -3.37 0.09; Ir(s) 4.25 -3.38 0.08; Ir(s) 4.23 -0.61 0.07"}}, "run_times": ["a search for a fragment's poses with the learned potential PET-MAD (96 atoms): 920 s on 16 vCPUs (Intel Xeon).", "a search for a step's saddles with the learned potential PET-MAD (96 atoms): 1,384 s on 16 vCPUs (AMD EPYC).", "rev-vdW-DF2 search for a saddle and its ends in our DFT code, with the learned potential PET-MAD choosing the steps, 2 runs (96 atoms): 1,445 to 1,693 s each on 16 vCPUs (Intel Xeon).", "rev-vdW-DF2 relaxation of a slab in our DFT code (80 atoms): 58 s on 16 vCPUs (Intel Xeon).", "rev-vdW-DF2 single point on a slab in our DFT code, with a search for lower electronic states, 3 runs (80 to 96 atoms): 29 to 1,659 s each on 16 vCPUs (AMD EPYC, Intel Xeon).", "r²SCAN+rVV10 single point on a slab in our DFT code, with a search for lower electronic states, 2 runs (80 to 96 atoms): 193 to 763 s each on 16 vCPUs (AMD EPYC, Intel Xeon).", "optB88-vdW single point on a slab in our DFT code, with a search for lower electronic states, 2 runs (80 to 96 atoms): 49 to 250 s each on 16 vCPUs (AMD EPYC, Intel Xeon).", "RPBE single point on a slab in our DFT code, with a search for lower electronic states, 2 runs (80 to 96 atoms): 54 to 56 s each on 16 vCPUs (AMD EPYC).", "searches for saddles and their ends with a learned potential, and not DFT (96 atoms): 12 s on one shared H100.", "rev-vdW-DF2 force constants of an adsorbate by finite differences in our DFT code, 3 runs (96 atoms): 1,013 to 1,315 s each on 16 vCPUs (AMD EPYC, Intel Xeon)."]}